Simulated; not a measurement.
{"property": "binding energies and charge levels of a defect pair", "host": "wurtzite GaN", "formula": "GaN", "space_group": "P6_3mc", "defect": "Fe on a site of Ga next to O on a site of N", "symbol": "Fe_Ga–O_N", "method": "The defects' values and the gaps are calculated by DFT, and not measured. The main ones are the hybrid HSE06's, with r²SCAN's beside them where those were obtained. The program is the DFT code, a plane-wave PAW code, at 420 eV, with one mean-value k-point in each supercell. In every functional the cell is held at r²SCAN's lattice, and the host's sites and the distances between them are r²SCAN's. At each charge r²SCAN relaxed many starts in the small cell (sites, bonds made or broken, spins and random moves), and the best of those in the main cell. HSE06 then relaxed the best few at the charges that might be stable, with further starts where a carrier might settle on one atom. Charged cells have Kumagai and Oba's correction (Phys. Rev. B 89, 195205), by our own code, with the static permittivity. Band edges are the perfect crystal's in the same functional, a hybrid's from a coarse mesh plus r²SCAN's change to a fine one, and they aren't shifted to the measured gap. As a check of the size, r²SCAN's lowest structures were relaxed again in the large cell. There is no spin–orbit coupling, dispersion term or vibrational energy. Each run's spin is collinear and fixed. Open shells with no net spin were tried only on dangling bonds in a covalent crystal, or where some moments had turned over by themselves. Holes on separate anions were mostly tried only with parallel spins, so their net spin is undecided.", "known_error": "Against 60 measured levels of pairs, most of them in Si and none a deep one in an oxide, this method's HSE06 missed by 0.09 eV on average and by at most 0.42, so close levels or spins may be in the wrong order, and 14 of the 60 came out metastable or at or beyond a band's edge. Against 18 measured binding energies HSE06 missed by 0.21 eV on average and by at most 0.74, nearly always binding too strongly. Other functionals' values weren't checked against measurements. Levels in wide-gap oxides and nitrides are probably less sure, since they move with the share of exact exchange. The large cell moved about 95% of r²SCAN's levels and bindings by 0.09 eV or less, though it tends to move a layered host's further. Searching 61 defects again, with three times the random moves, found a lower state in HSE06 for 5 of them, by 0.2 to 0.5 eV, and at 7 of 183 stable charges.", "definitions": "The two parts are nearest neighbours of their kinds of site, and an interstitial lies beside its partner or on an atom beside it. A binding energy is the separate parts' energy less the pair's, so it's positive where they attract. At a fixed charge the parts share it in the cheapest way that their counted states allow, which may leave a hole (h⁺) or an electron (e⁻) to the crystal. At a given Fermi level each has its own stable charge, and electrons come and go at that level. A neutral defect is the lowest of its neutral state and its charged ones with their carriers given to the crystal, at the band's edge or self-trapped. Each charge has the lowest sites, shape and spin that were found for it, so a level may join states on unlike sites. Levels are thermodynamic. Stable charges, structures and unlabelled values are HSE06's. A level at or just beyond an edge is of a localised state, and may lie inside the real gap, above all where HSE06's is too narrow. Another functional's values are for the same charges, from its own valence band, and may lie outside its own gap. They're left out where no such state was obtained in it, or its lowest isn't counted. A state isn't counted if a carrier has over 30% of its weight spread on the far half of the atoms, so shallow, hydrogen-like levels are missing, and such a donor or acceptor shows as charged across the gap. Nor is one in which the host breaks down at an extreme charge, by joining its anions with more holes than the parts bring or by further atoms leaving their sites, though most that have a milder charge's shape do count, as do most pairs with v_O at +2. Such states weren't searched in full. A state's energy is its cell's less the perfect cell's, with its electrons exchanged at the valence band's top and no reservoir for its atoms. Its nearest atoms are in Å from its middle. An atom's moment is the spin in its share of the cell, which can be a neighbour's dangling bond's. A small v is a vacancy.", "notes_with_values_in_HSE06_unless_they_name_another_method": [], "band_gap_eV": {"HSE06": 3.2, "r2SCAN": 2.35}, "binding_energies": {"at_fixed_charge": [{"reaction": "Fe_Ga(0) + O_N(+1) → Fe_Ga–O_N(+1)", "binding_eV": {"HSE06": 0.09, "r2SCAN": 0.09, "r2SCAN_in_the_large_cell": 0.09}}, {"reaction": "Fe_Ga(-1) + O_N(+1) → Fe_Ga–O_N(0)", "binding_eV": {"HSE06": 0.91, "r2SCAN": 0.89, "r2SCAN_in_the_large_cell": 0.89}}], "by_fermi_level_in_HSE06": [{"fermi_level": "the valence band's top", "reaction": "Fe_Ga(0) + O_N(+1) → Fe_Ga–O_N(+1)", "binding_eV": {"HSE06": 0.09}}, {"fermi_level": "mid-gap", "reaction": "Fe_Ga(0) + O_N(+1) → Fe_Ga–O_N(+1)", "binding_eV": {"HSE06": 0.09}}, {"fermi_level": "the conduction band's bottom", "reaction": "Fe_Ga(-1) + O_N(+1) → Fe_Ga–O_N(0)", "binding_eV": {"HSE06": 0.91}}], "between_neutral_defects_in_HSE06": {"binding_eV": {"HSE06": 1.35}, "with_their_carriers_in_the_crystal": ["O_N(+1)"]}}, "stable_charges_in_HSE06": [1, 0], "charge_transition_levels": [{"transition": "(+1/0)", "above_valence_band_eV": {"HSE06": 1.94, "r2SCAN": 1.71, "r2SCAN_in_the_large_cell": 1.71}, "below_conduction_band_in_HSE06_eV": 1.26}], "parts_alone": {"Fe_Ga": {"stable_charges_in_HSE06": [0, -1], "charge_transition_levels": [{"transition": "(0/-1)", "above_valence_band_eV": {"HSE06": 2.75, "r2SCAN": 2.51, "r2SCAN_in_the_large_cell": 2.51}, "below_conduction_band_in_HSE06_eV": 0.45}]}, "O_N": {"stable_charges_in_HSE06": [1], "charge_transition_levels": []}}, "states": [{"method": "HSE06", "charge": 1, "stable_for_fermi_levels_eV": [0.0, 1.94], "net_spin_μB": 5, "structure": "One Fe lies on a 4-fold site of Ga, with 3 N at 1.94 Å and 1 O at 2.03 Å. One O lies on a 4-fold site of N, with 3 Ga at 2.02 to 2.04 Å and 1 Fe at 2.03 Å. Those two atoms are 2.03 Å apart. Its largest moments, in μB, are 4.14 on Fe, 0.19 on N, 0.18 on N, 0.18 on N and 0.11 on O.", "energy_eV": {"HSE06": -879.448}, "of_which_Kumagai_Oba_correction_eV": 0.186, "nearest_atoms": ["Fe 0.83 0.48 0.33", "O -0.83 -0.48 -0.33", "N 2.40 -0.46 -0.31", "N 0.80 2.31 -0.31", "N 0.80 0.46 2.27", "Ga -2.46 0.50 0.35", "Ga -0.80 -2.38 0.35", "Ga -0.80 -0.46 -2.37"]}, {"method": "HSE06", "charge": 0, "stable_for_fermi_levels_eV": [1.94, 3.2], "net_spin_μB": 4, "structure": "One Fe lies on a 4-fold site of Ga, with 3 N at 1.98 to 2.07 Å and 1 O at 2.20 Å. One O lies on a 4-fold site of N, with 3 Ga at 1.96 to 1.98 Å and 1 Fe at 2.20 Å. Those two atoms are 2.20 Å apart. Its largest moments, in μB, are 3.63 on Fe.", "energy_eV": {"HSE06": -877.512}, "of_which_Kumagai_Oba_correction_eV": 0, "nearest_atoms": ["Fe 0.91 0.52 0.32", "O -0.91 -0.52 -0.32", "Ga -0.79 -2.35 0.38", "Ga -2.43 0.49 0.38", "Ga -0.79 -0.46 -2.29", "N 0.79 2.40 -0.30", "N 2.48 -0.52 -0.30", "N 0.80 0.46 2.39"], "next_state_found": {"method": "HSE06", "higher_by_eV": {"HSE06": 0.09}, "net_spin_μB": 4, "structure": "One Fe lies 0.33 Å from a 4-fold site of Ga, with 3 N at 1.96 to 1.97 Å and 1 O at 2.53 Å. One O lies on a 4-fold site of N, with 3 Ga at 1.93 to 1.94 Å. Those two atoms are 2.53 Å apart. Its largest moments, in μB, are 3.64 on Fe."}}], "search": {"charges_tried": [-1, 0, 1, 2, 3, 4, 5], "r2SCAN_relaxations_in_the_small_cell": 357, "r2SCAN_relaxations_in_the_main_cell": 33, "HSE06_relaxations": 6}, "host_crystal": {"lattice": "relaxed in r²SCAN", "primitive_cell_Å": ["3.1830 0.0000 0.0000", "-1.5915 2.7566 0.0000", "0.0000 0.0000 5.1833"], "atoms_Å": ["Ga 0.0000 1.8377 0.0001", "Ga 1.5915 0.9189 2.5917", "N 0.0000 1.8377 1.9530", "N 1.5915 0.9189 4.5447"], "static_permittivity_in_r2SCAN_xx_yy_zz": [9.6, 9.6, 10.6], "supercells": {"small": {"atoms": 72, "nearest_image_Å": 9.9}, "main": {"atoms": 156, "nearest_image_Å": 12.6, "matrix": [[3, -1, 1], [-2, -3, 2], [1, -2, -2]], "k_point": [0.23, 0.27, 0.25]}, "large": {"atoms": 312, "nearest_image_Å": 16.4}}}, "run_times": ["search of many r²SCAN relaxations, four at a time, in the small cell, 10 runs (72 atoms): 689 to 2,883 s each on 16 vCPUs (AMD EPYC).", "r²SCAN relaxation, in the main cell, 39 runs: 49 to 743 s each on 8 vCPUs (AMD EPYC, Intel Xeon).", "HSE06 band edges, in the primitive cell (4 atoms): 11 s on 32 vCPUs (AMD EPYC).", "r²SCAN band edges, in the primitive cell, 2 runs (4 atoms): 6 to 9 s each on 32 vCPUs (AMD EPYC).", "HSE06 relaxation, in the main cell, 7 runs: 6 to 23 s each on one H100.", "r²SCAN relaxation, in the large cell: 58 s on 32 vCPUs (AMD EPYC).", "r²SCAN relaxation, in the large cell, 2 runs: 9 s each on one H100."]}